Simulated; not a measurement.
{"formula": "Nb5Mo4Ru", "space_group": "P4/mmm", "property": "orbital make-up of the electronic states", "method": {"name": "r²SCAN, with Löwdin's projections of the states", "program": "our DFT code", "known_error": "In our tests on 61 crystals, our DFT code and VASP agreed within 0.05 eV on a centre and 1 point on a share nine times in ten, but another choice of orbitals often changes a share by 10 to 60% of itself, and typically moves a centre by 0.1 eV, or by 0.3 for an early metal's d and 0.7 for a metal's p."}, "notes": ["Our DFT code projects the states on free atoms' orbitals, made orthogonal by Löwdin's method, and our own script averages over energy, so counts and shares are approximate.", "A shell's centre is the mean energy of the middle 80% of its filled states, over all its element's atoms, and its marks are the means around their 10% and 90% points. Its count includes its share of the bonds, so a formally empty shell has one too.", "Energies are from the Fermi level, and states are counted down to −12 eV, or −17 for Nb 4d and Mo 4d. A shell may have gaps between its marks, so its centre is a mean and needn't be a level. Weight in a distant band can pull a mark far out, and the centre too.", "Densities of states are of both spins, and are converged to about 5%, except beside narrow peaks and in dips. Those at the Fermi level are averaged over about 0.1 eV, so beside a steep edge they take in its tail.", "The rest of the states lies in shells that aren't named, such as most elements' outer s, or in no orbital, as between the atoms. Most metals' empty p shells aren't projected on, so their neighbours' counts and shares take in part of that weight."], "values": {"filled_shells": {"Nb 4d": {"electrons_per_atom": 4.1, "centre_eV": -2.37, "lower_mark_eV": -4.1, "upper_mark_eV": -0.7}, "Mo 4d": {"electrons_per_atom": 5.2, "centre_eV": -2.11, "lower_mark_eV": -3.8, "upper_mark_eV": -0.6}, "Ru 4d": {"electrons_per_atom": 7.3, "centre_eV": -3.07, "lower_mark_eV": -4.5, "upper_mark_eV": -1.3}}, "states_at_the_fermi_level_per_eV_per_atom": 0.48, "mean_states_per_eV_per_atom_in_ranges_from_the_fermi_level": {"−1.5 to 0 eV": 1.08, "−0.3 to 0 eV": 0.62, "0 to 0.3 eV": 0.49, "0 to 1.5 eV": 0.67}, "shares_at_the_fermi_level_percent": {"Mo 4d": 41, "Nb 4d": 33, "Ru 4d": 9, "the rest": 18}, "states_at_the_fermi_level_per_eV_per_atom_of_its_element": {"Nb 4d": 0.31, "Mo 4d": 0.49, "Ru 4d": 0.41}}, "structure": {"cell": {"a": 3.208, "c": 16.068}, "sites": [["Nb", "1a", 0, 0, 0], ["Nb", "2g", 0, 0, 0.2017], ["Nb", "2g", 0, 0, 0.4002], ["Mo", "2h", 0.5, 0.5, 0.1001], ["Mo", "2h", 0.5, 0.5, 0.3021], ["Ru", "1d", 0.5, 0.5, 0.5]], "relaxed_in": "r²SCAN", "starting_structure": "a calculated one from the Alexandria database"}, "ground_state": {"method": "r²SCAN", "program": "our DFT code", "energy_above_hull_meV_per_atom": 18, "magnetic_order": "none"}, "notes_on_the_results": {"notes": ["Within 1.5 eV of the Fermi level the density of states, per eV and atom and averaged over about 0.1 eV, is highest (1.47) at −0.95 eV. Within 1.5 eV of the Fermi level it is lowest (0.48) at +0.10 eV."]}, "run_times": {"this_property": ["Our DFT code, r²SCAN single point with density of states (10 atoms, 363 k-points, 1,600-point k-mesh for the density of states): 15 s on 16 vCPUs (AMD EPYC)."]}}